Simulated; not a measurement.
{"formula": "Ag2TeBr6", "space_group": "R-3", "property": "refractive index and optical absorption", "method": {"name": "r²SCAN+rVV10 by independent particles, moved to HSE06's gap, without excitons, local fields, phonons or spin–orbit coupling", "program": "dft", "known_error": "In our tests on 54 crystals with direct gaps over 1.2 eV, it missed the refractive index measured below the gap by 3% on average, while Abbe numbers were about a quarter too high, and absorption near the edge was often only half the measured."}, "notes": ["Local fields would lower the index and the absorption most for light polarised perpendicular to its layers. In our tests on four layered semiconductors, that index less the one within the layers was 0.2 to 0.6 too high, so a large birefringence may be half the real one, and a small one many times too small or of the wrong sign. If p, d or f levels of Te form a band edge, spin–orbit coupling mixes them, which can brighten a weak or forbidden transition, though not one that parity forbids.", "The onsets share the error of HSE06's gap. In our tests on 80 compounds of Cu or Ag, HSE06 missed the measured gap by 0.35 eV on average, and was usually too narrow.", "Coordinates of k are in the reciprocal axes of the conventional cell.", "The remaining notes are on the crystal's structure and ground state.", "r²SCAN+rVV10 puts Cu's and Ag's filled d levels too high, so such a compound's gap is typically 1 to 2 eV too narrow, and can close.", "With spin–orbit coupling a gap in r²SCAN+rVV10 is usually too narrow, so it needn't be nearer the real one than the gap without."], "caution": "Some of these results are doubtful; see the notes after them.", "structure": {"cell": {"a": 7.001, "c": 18.444}, "sites": [["Ag", "6c", 0, 0, 0.3205], ["Te", "3a", 0, 0, 0], ["Br", "18f", 0.0166, 0.3265, 0.0857]], "relaxed_in": "r²SCAN+rVV10", "starting_structure": "a calculated one, made by putting other elements into a structure from the Materials Project or the Crystallography Open Database and relaxing it with the learned potential PET-OMat"}, "values": {"refractive_index_at_long_wavelengths": 2.43, "electronic_permittivity": 5.89, "refractive_index_at_589_nm": 2.68, "refractive_index_at_589_nm_by_polarisation": {"across c": 2.71, "along c": 2.61}, "birefringence_at_long_wavelengths": 0.063, "birefringence_at_589_nm": 0.099, "abbe_number": 5.8, "onset_of_direct_absorption_at_1_per_μm_eV": 2.94, "onset_above_band_gap_eV": 0.08, "onset_of_direct_absorption_at_10_per_μm_eV": 3.02, "direct_absorption_at_589_nm_per_μm": 0, "efficiency_of_an_ideal_solar_cell_0.5_μm_thick_by_direct_absorption_percent": 5.2}, "ground_state": {"method": "r²SCAN+rVV10", "program": "dft", "energy_above_hull_meV_per_atom": 3, "magnetic_order": "none"}, "notes_on_the_results": {"notes": ["Every transition is moved up by 0.75 eV, which makes the least direct gap 2.93 eV, as in HSE06. The band gap in HSE06 is 2.86 eV, and without phonons nothing is absorbed between the two.", "The transition across r²SCAN+rVV10's least direct gap, at a point near k = (0.22, 0.12, 0.36), is weak: its Kane energy 2|p|²/m is 0.20 eV, as a mean over polarisations (0.25 across c and 0.12 along c). The first transition at that point whose mean Kane energy is 1 eV or more lies 0.71 eV higher. But absorption is strong just above that gap, so the transition across the least direct gap doesn't describe the edge.", "The polarisations' onsets lie close together: their spread, from where one reaches 1 per μm to where all do, is 0.01 eV.", "Up to 10 eV, the mean ε₂, smoothed by 0.1 eV, has peaks of 9.5 at 3.6 eV, 7.8 at 5.4 eV and 4.8 at 8.0 eV.", "Sunlight (AM1.5G) offers 2.7 mA/cm² above the band gap of 2.86 eV, of which a film 500 nm thick on a mirror, with no reflection at its front, absorbs 2.2 by direct transitions. With only the radiative loss of a perfect absorber with that gap, a film's efficiency would be 5.2%.", "Spin–orbit coupling, which is left out, narrows the least direct gap by 0.28 eV, and may move the onsets by as much. The Abbe number would be lower, with the edge so near to blue light. A solar cell's efficiency could be far from this one."]}, "run_times": {"this_property": ["HSE06 single point with band energies (9 atoms, 50 k-points, bands at 5 k-points): 22 s on 16 vCPUs (AMD EPYC).", "r²SCAN+rVV10 single point with independent-particle optics (9 atoms, 4×4×4 k-mesh, 95 bands, k·p interpolation between the k-points): 25 s on 4 vCPUs (Intel Xeon).", "r²SCAN+rVV10 single point with independent-particle optics (9 atoms, 4×4×4 k-mesh, 1 k-point for the optics, 18 empty bands): 17 s on 4 vCPUs (Intel Xeon).", "Together these used 8.7 vCPU-minutes."]}}